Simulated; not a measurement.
{"formula": "Ca4Bi2O9", "space_group": "P-3c1", "property": "Seebeck coefficient against doping and temperature", "of": {"carriers": "electrons"}, "method": {"name": "Boltzmann equation at a constant relaxation time, on r²SCAN's bands with spin–orbit coupling", "program": "The DFT code and BoltzTraP2 26.3.1", "known_error": "In our only tests with gaps over 1 eV in r²SCAN, on three oxides and TiCoSb, whose gaps reach 2.2 eV, it fell short of all 14 measured coefficients, typically by a third. Our checks add no k-points between the lines that a note describes, so a value can occasionally be off by several times what they show, above all where many bands cross near an edge, as in a supercell."}, "notes": ["Each mass is that of one parabolic band with as many electrons and the same conductivity or Seebeck coefficient.", "The values without an axis are for grains of all orientations side by side.", "While one sign of carrier conducts, the coefficient depends on how the relaxation time changes with energy, and not on its length. The second set of values has scattering in proportion to the density of states, which in doped crystals missed measurements by more, nearly always falling short, and sometimes had the wrong sign.", "The highest power factor is sought among the dopings of 10¹⁷ to 10²¹ per cm³ that give the coefficient the carriers' own sign, and leave the Fermi level within 0.5 eV of the gap.", "Doping only moves the Fermi level in the static crystal's bands, which is crude at 10²¹ per cm³. Phonon drag and polarons are left out, and whether the crystal can be so doped or so heated isn't calculated.", "The remaining notes are on the crystal's structure and ground state.", "The gap in r²SCAN is typically 20 to 30% too narrow, by our tests."], "values": {"net_doping_per_cm3": [1e+18, 1e+19, 1e+20, 1e+21], "seebeck_coefficient_microvolt_per_K": {"300 K": [-406, -215, -71, -14], "600 K": [-499, -303, -129, -24], "900 K": [-555, -358, -173, -38]}, "seebeck_coefficient_with_scattering_by_density_of_states_microvolt_per_K": {"300 K": [-355, -168, -36, 23], "600 K": [-441, -246, -76, 35], "900 K": [-492, -296, -112, 30]}, "seebeck_coefficient_by_axis_microvolt_per_K": {"a": {"300 K": [-406, -215, -72, -15], "600 K": [-499, -304, -131, -28], "900 K": [-556, -360, -176, -42]}, "c": {"300 K": [-406, -215, -71, -11], "600 K": [-498, -302, -126, -17], "900 K": [-551, -354, -169, -28]}}, "conductivity_over_relaxation_time_1e18_per_ohm_m_s": {"300 K": [0.052, 0.51, 4.5, 21], "600 K": [0.046, 0.46, 4.1, 19], "900 K": [0.04, 0.39, 3.5, 17]}, "conductivity_over_relaxation_time_by_axis_1e18_per_ohm_m_s": {"a": {"300 K": [0.052, 0.51, 4.5, 22], "600 K": [0.047, 0.46, 4.1, 20], "900 K": [0.04, 0.4, 3.6, 17]}, "c": {"300 K": [0.052, 0.51, 4.4, 20], "600 K": [0.046, 0.45, 4.0, 17], "900 K": [0.039, 0.38, 3.4, 15]}}, "fermi_level_above_the_conduction_band_bottom_eV": {"300 K": [-0.06, 0.01, 0.14, 0.47], "600 K": [-0.17, -0.05, 0.12, 0.44], "900 K": [-0.32, -0.13, 0.08, 0.4]}, "conductivity_mass_in_electron_masses": {"300 K": [0.54, 0.55, 0.63, 1.3], "600 K": [0.61, 0.62, 0.69, 1.5], "900 K": [0.71, 0.72, 0.8, 1.7]}, "seebeck_mass_in_electron_masses": {"300 K": [0.5, 0.51, 0.53, 0.45], "600 K": [0.52, 0.52, 0.54, 0.41], "900 K": [0.54, 0.54, 0.54, 0.42]}, "highest_power_factor_over_relaxation_time_1e10_W_per_m_K2_s": {"300 K": 2.8, "600 K": 6.9, "900 K": 11}, "doping_at_that_power_factor_per_cm3": {"300 K": 3e+19, "600 K": 7e+19, "900 K": 1e+20}, "seebeck_coefficient_at_that_power_factor_microvolt_per_K": {"300 K": -135, "600 K": -149, "900 K": -162}, "gap_of_these_bands_eV": 2.12}, "structure": {"cell": {"a": 5.753, "c": 15.122}, "sites": [["Ca", "4d", "1/3", "2/3", 0.0227], ["Ca", "4d", "1/3", "2/3", 0.3075], ["Bi", "4c", 0, 0, 0.1451], ["O", "6f", 0.2689, 0, 0.25], ["O", "12g", 0.0387, 0.3432, 0.9125]], "relaxed_in": "r²SCAN", "starting_structure": "a calculated one from the Alexandria database"}, "ground_state": {"method": "r²SCAN", "program": "dft", "energy_above_hull_meV_per_atom": 7, "magnetic_order": "none"}, "notes_on_the_results": {"notes": ["The bands have a gap of 2.12 eV, against a gap of 2.09 eV without spin–orbit coupling.", "The sums count the calculated bands' states within 1.2 eV of the band edges, with BoltzTraP2's limit on the Fermi function's argument (fd._FD_XMAX) set to 60. For the second set, our script finds the mean squared velocity at each energy in bins of 0.005 meV, on up to eight randomly shifted k-meshes.", "BoltzTraP2 interpolated the bands from 540 k-points that symmetry leaves distinct, and misses further points near the edges by about 1 meV. The crystal's lattice planes lie up to 15.1 Å apart, so each k-point near a band edge was put on a line of 16 across the zone, at right angles to those planes. As a check, the sums were repeated with lines of half as many, and with a Fourier series that is smoother from one line to the next, each time with other random shifts. That changes the given tables of Seebeck coefficients and conductivities by 3% or less, with a coefficient's size taken as at least 86 μV/K and at most 500.", "The remaining notes are on the crystal's structure and ground state.", "The crystal lies 7 meV per atom above another structure of this formula, one built by analogy with a form of Ca₄Nb₂O₉, in space group P2_1/c."]}, "run_times": {"this_property": ["r²SCAN+SOC single point with band energies, 2 runs (30 atoms, 36 k-points): 89 s (bands at 19 k-points) and 1.7 min (bands at 6 k-points) on 4 vCPUs.", "r²SCAN+SOC single point with band energies (30 atoms, 36 k-points, bands at 72 k-points): 89 s on 16 vCPUs (AMD EPYC).", "r²SCAN+SOC single point with band energies, 3 runs (30 atoms, 36 k-points, bands at 163 k-points): 5.0 to 8.5 min each on 16 vCPUs (Intel Xeon), summing to 19 min.", "BoltzTraP2, band interpolation and Boltzmann transport, 3 runs (30 atoms, 33 bands): from 24 s (276 irreducible k-points) to 40 s (540 irreducible k-points) on 4 vCPUs (AMD EPYC), summing to 98 s.", "Together these used 5.8 vCPU-hours."]}}